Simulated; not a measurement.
{"formula": "LiAuSn", "space_group": "P6_3/mmc", "property": "Mössbauer parameters", "of": {"nucleus": "197Au"}, "method": {"name": "r²SCAN", "program": "dft", "known_error": "Those of linear gold(I) were 11 to 38% too small, and those of square-planar gold(III) up to 1.9 mm/s off, most of all where the measured one is near zero."}, "notes": ["Spin–orbit coupling is left out, which can move the gradients at and beside Au and Sn. In our tests it moved some heavy elements' by next to nothing, and Bi's in Bi₂Se₃ by over half.", "The line was fitted to shifts from −1.47 to +2.45 mm/s, so one outside that range may be further off."], "values": {"sites": {"Au": {"isomer_shift_mm_per_s": null, "quadrupole_splitting_mm_per_s": 2.06, "Vzz_1e21_V_per_m2": 19.4, "asymmetry": 0, "Vzz_axis": "along c (towards a neighbouring Sn)"}}}, "structure": {"cell": {"a": 4.714, "c": 6.021}, "sites": [["Li", "2a", 0, 0, 0], ["Au", "2c", "1/3", "2/3", 0.25], ["Sn", "2d", "1/3", "2/3", 0.75]], "relaxed_in": "r²SCAN", "starting_structure": "a measured one from the Crystallography Open Database"}, "ground_state": {"method": "r²SCAN", "program": "dft", "energy_above_hull_meV_per_atom": 0, "magnetic_order": "none"}, "notes_on_the_results": {"notes": ["The parameters are for atoms at rest. Velocities are for the γ ray of 77.3 keV. The splitting has the sign of eQVzz, for the ground level's tabulated quadrupole moment Q of +547 mb (Stone, IAEA, INDC(NDS)-0833, 2021).", "At Au the isomer shift comes out as +4.08 mm/s.", "By Löwdin's projections in the DFT code, Au's d orbitals hold 9.66 electrons, and dxy + dx²−y² − (dxz + dyz)/2 − dz² is 0.00, with z along the axis of Vzz. These counts move charge from anions to cations, so they compare only between sites with like neighbours, and to about 0.03 electron. A positive imbalance makes Vzz more positive, but uneven p orbitals, which aren't counted, often outweigh it.", "The isomer shift is against a source in Pt, from the density at the nucleus by a straight line that is fitted to the measured shifts of 12 sites. It misses those by nearly a fifth of their range, so the shift isn't given as a value."]}, "run_times": {"this_property": ["r²SCAN single point with electric field gradients (6 atoms, 4,046 k-points): 56 s on 4 vCPUs (Intel Xeon).", "r²SCAN single point with electric field gradients on a coarser k-mesh as a check (6 atoms, 2,156 k-points): 17 s on 4 vCPUs (Intel Xeon).", "r²SCAN single point (6 atoms, 968 k-points): 11 s on 4 vCPUs (AMD EPYC).", "Together these used 5.6 vCPU-minutes."]}}